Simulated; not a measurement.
{"fragment": "RuO(tmm)", "formula": "RuC4H6O", "abbreviations": {"tmm": "trimethylenemethane, C4H6"}, "face": "Ru(0001)", "about": "Part of a network of reactions for the thermal atomic layer deposition of Ru on itself. The slab was cut from the crystal at rev-vdW-DF2's lattice (a = 2.711, c = 4.276 Å), and is 6.4 Å thick, with its lowest 50% of atoms held. In rev-vdW-DF2's tests of this slab with Cl, CO and an adatom, a finer k-mesh than the energies' moved an energy of adsorption by up to 0.01 eV (0.5%), a wider cell (where the site was the same) by 0.01 eV (0.6%), and more held layers by 0.07 eV (3.3%), where the percentages are of those energies' mean size.", "method": "Plane-wave PAW DFT. rev-vdW-DF2 made the structures and vibrations, from starts that learned potentials proposed, and r²SCAN+rVV10, optB88-vdW and RPBE are single points on those structures. optB88-vdW is close kin to rev-vdW-DF2, so their agreement shows little, and RPBE has no dispersion, so it binds large fragments too weakly. A star marks what is adsorbed. Each fragment is alone in its cell on a clean face, where a film that grows is crowded and rough. Energies are electronic, with no zero-point energy unless they say so. The slab is Ru64, with its lowest 32 atoms held, in a cell of 1.02 nm² by 25 Å, with a dipole correction. Its k-mesh is 2×2 shifted for structures and 3×3 shifted for energies, which are extrapolated from a Gaussian smearing of 0.2 eV. Each energy had a search for lower electronic states. rev-vdW-DF2's also tested for a magnet, and the other methods have spin only where it found one. Free molecules and solids were relaxed in rev-vdW-DF2 too, in cells and meshes of their own, and each method has one cutoff for them and the slab. Atoms count as bonded within 1.22 times the sum of their covalent radii plus 0.1 Å, and hollows of different stacking aren't told apart. Wavenumbers are with the slab held still, so by the reduced mass the stretch of a bond to one of its atoms is too low, by up to about half where that atom is much the lighter.", "search": "The learned potential PET-MAD relaxed 64 starts, which were made by docking it at random sites. It then tried 32 changes to the lowest. Another learned potential relaxed 96 more starts. DFT relaxed 3 of the proposed structures.", "known_errors": ["Against 9 binding energies of H, O and small molecules on Ru, Rh and Ir, derived from measurements, the mean absolute error was 0.33 eV (29% of the mean size) in rev-vdW-DF2, 0.49 (43%) in r²SCAN+rVV10, 0.33 (29%) in optB88-vdW and 0.29 (25%) in RPBE. In rev-vdW-DF2, all of them were too strong. RPBE's error is mostly that of NH₃ and two alkanes, which it binds too weakly or not at all. In rev-vdW-DF2, 7 differences between them of over 0.2 eV (0.61 on average) were 25% off, and 100% had the right sign. So rev-vdW-DF2 missed our pass mark (0.2 eV and 25%, with differences under 50% off and 85% right in sign). Trends between faces are barely tested. No measured case had a halogen, a precursor or a large ligand, or was on Mo or a compound.", "In all 26 whole reactions that were checked against tabulated enthalpies (of metal halides, carbonyls and RuO₄), all four methods put the way from the gaseous precursor to the film too far uphill, by a mean 1.6 to 1.9 eV a molecule (47% to 57% of the mean size). Their spread doesn't show this error, and how it's shared among the steps is unknown.", "A random 75 early fragments were searched again, about three times as hard and from another seed. In rev-vdW-DF2 that found a state over 0.1 eV lower (3% of a mean formation energy) in 6 of them, by at most 0.8 eV. The larger ones among them had had about 50 to 65 starts on PET-MAD, where later ones have 112."], "first_starts_that_became_something_else_on_PET-MAD": {"Ru(tmm)* + O*": 4, "RuO(CH2C)(CH2)* + CH2*": 1}, "formation_energy_eV": {"reaction": "Ru(solid) + 4 CH4(g) + H2O(g) → RuO(tmm)* + 6 H2(g)", "rev-vdW-DF2": 3.29, "r²SCAN+rVV10": 3.45, "optB88-vdW": 3.34, "RPBE": 5.33, "range": "2.04 eV, 53% of their mean size (0.16 eV without RPBE)", "signs": "agree"}, "in_rev-vdW-DF2": {"bonded": "Ru to 4 Ru; C to 3 Ru (×2); C to 1 Ru; O to 1 Ru", "bonds_to_the_slab_Å": {"Ru1–Ru(s)": [2.36, 2.36, 2.8, 3.14], "C2–Ru(s)": [2.32, 2.35, 2.51], "C5–Ru(s)": [2.18], "C9–Ru(s)": [2.33, 2.33, 2.54], "O12–Ru(s)": [1.99]}, "own_bonds_Å": {"C2–C5": 1.47, "Ru1–C6": 2.1, "C5–C6": 1.47, "C5–C9": 1.47, "Ru1–O12": 1.84}, "bader_charge_e": -0.88, "bader_charges_e": {"Ru1": 0.54, "C2": -0.27, "C5": -0.07, "C6": -0.2, "C9": -0.26, "O12": -0.81}, "work_function_eV": {"clean": 5.3, "with_it": 4.51}, "d_band_centre_of_the_bonded_atoms_when_clean_eV": -1.46, "largest_move_of_a_slab_atom_Å": 0.17, "wavenumbers_cm-1": "96 108 124 173 181 195 212 260 287 371 452 457 473 580 610 637 642 660 801 932 943 1001 1017 1018 1051 1225 1250 1306 1345 1388 2545 2550 2897 2901 2935 3003", "poses_and_their_eV_above_it_on_the_structures_mesh": [["Ru to 4 Ru; C to 3 Ru (×2); C to 1 Ru; O to 1 Ru", 0.0], ["Ru to 3 Ru; C to 1 Ru (×2); C to 2 Ru; H to 1 Ru; O to 1 Ru", 0.17], ["Ru to 3 Ru; C to 1 Ru; O to 2 Ru", 0.62]], "structure_Å": "Ru1 0.00 0.00 1.84; C2 1.26 -3.52 1.85; H3 1.25 -4.65 2.04; H4 2.17 -3.10 2.31; C5 0.02 -2.86 2.26; C6 0.02 -1.67 3.12; H7 -0.89 -1.58 3.73; H8 0.94 -1.58 3.72; C9 -1.23 -3.52 1.85; H10 -2.14 -3.09 2.31; H11 -1.22 -4.64 2.04; O12 -0.01 1.83 2.04; Ru(s) -0.01 -2.61 0.09; Ru(s) -1.51 -0.31 0.05; Ru(s) -0.01 2.18 0.09; Ru(s) 1.51 -0.31 0.05; Ru(s) 1.40 -4.96 0.02; Ru(s) 2.74 -2.64 0.03; Ru(s) -1.40 -4.96 0.02; Ru(s) -2.75 -2.64 0.03"}, "run_times": ["a search for a fragment's poses with the learned potential PET-MAD (76 atoms): 202 s on 16 vCPUs (AMD EPYC).", "relaxations with a learned potential, and not DFT (76 atoms): 16 s on one shared H100.", "rev-vdW-DF2 relaxation of a slab, 4 runs (64 to 76 atoms): 29 to 146 s each on 16 vCPUs (AMD EPYC).", "rev-vdW-DF2 single point on a slab, with a search for lower electronic states, 3 runs (64 to 76 atoms): 18 to 319 s each on 16 vCPUs (AMD EPYC).", "r²SCAN+rVV10 single point on a slab, with a search for lower electronic states, 2 runs (64 to 76 atoms): 115 to 130 s each on 16 vCPUs (AMD EPYC).", "optB88-vdW single point on a slab, with a search for lower electronic states, 2 runs (64 to 76 atoms): 35 to 56 s each on 16 vCPUs (AMD EPYC).", "RPBE single point on a slab, with a search for lower electronic states, 2 runs (64 to 76 atoms): 31 to 37 s each on 16 vCPUs (AMD EPYC).", "rev-vdW-DF2 force constants of an adsorbate by finite differences in the DFT code, 2 runs (76 atoms): 465 to 475 s each on 16 vCPUs (AMD EPYC)."]}